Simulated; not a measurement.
{"material": "amorphous SiO₂/largely crystalline HfO₂ with an oxide layer of 50% Dy and 50% Sm", "family": "dipole layers between amorphous silica and largely crystalline hafnia", "design": {"dopant": "Dy", "codopant": "Sm", "share": 50}, "added_cations_1e14_per_cm2": {"Dy": 3.63, "Sm": 3.63}, "method": "Learned potentials made this structure. NEP89 quenched the two films, and PET-MAD relaxed them, and then, with every mass set to 25 u, melted the middle of the stack at 5000 K, held it at 3200 K for 4.5 ps, cooled it to 1400 K in 9 ps and then to 100 K, and relaxed it. r²SCAN in our DFT code at 500 eV (PAW, Γ point, dipole correction) then relaxed it for up to 12 steps, towards 0.12 eV/Å. Atoms tagged 0 stayed where the potentials put them, and those tagged 2 moved as one body. The undoped stacks' and crystalline oxides' values were calculated beforehand in our DFT code, with the same PAW files. A threshold shift is the vacuum step of a blank, which is the same stack with a layer of HfO₂, less this stack's. The learned potential is poor for open 4f shells, so it melted Y in place of Dy, and only the DFT relaxation tells the two apart. There Dy is trivalent, with its 4f electrons held in the core, so their levels are left out of the gap. The learned potential is poor for open 4f shells, so it melted Y in place of Sm, and only the DFT relaxation tells the two apart. There Sm is trivalent, with its 4f electrons held in the core, so their levels are left out of the gap.", "check_against_measurements": "This method missed its check: for six elements, differences between mean shifts were 0.32 V off, where 0.25 was allowed and predicting no change gives 0.44. That supports a large change's direction, and not its size. The other quantities are unchecked. Measured with Dy alone, in other stacks: about −0.25 V from a 1 nm cap, of which an unknown share reached the interface (Van Elshocht et al., Journal of Vacuum Science and Technology B 27, 209, 2009). No measured shift was compared for Sm.", "limits": "There is no silicon channel, gate metal or fixed charge, and the layer was put at the interface by hand. The potentials have no explicit long-range electrostatics. PET-MAD's energies favour large dipoles more than r²SCAN's do, so it probably exaggerates differences between layers. The slab's free faces can set its gap. The melt's height is fixed by an assumed volume for each oxide, which the added thickness mostly repeats.", "note": "This is one small glass. Its step scatters from glass to glass by 0.6 to 1.2 V, depending on the layer, so only the mean of many is a prediction. A state's shares are as our DFT code divides it among the atoms, and another division would give other shares.", "caution": "Some of these results are doubtful; see the notes after them.", "zero_of_the_shifts": "The blank only adds HfO₂ to HfO₂, which should shift nothing, yet its vacuum step lies 0.26 ± 0.05 V from that of the stack with no layer, for an unknown cause. So the zero of these shifts is unsure by about that much, and those from the blank were mostly more negative than the measured ones.", "threshold_shift_of_all_cells_V": {"mean": -0.524, "standard_error": 0.077, "cells": 128, "mean_from_the_stack_with_no_layer": -0.259}, "r2SCAN": {"vacuum_step_hafnia_less_silica_eV": -1.565, "slab_gap_eV": 4.436, "highest_filled_state_shares": {"Si": 0.02, "O": 0.96, "Hf": 0.0, "Dy": 0.02, "Sm": 0.01}, "lowest_empty_state_shares": {"Si": 0.0, "O": 0.39, "Hf": 0.61, "Dy": 0.0, "Sm": 0.0}, "threshold_shift_V": -0.837, "largest_force_left_eV_per_angstrom": 0.08, "dopants": {"Dy": {"effective_coordination_number": 5.11, "oxygen_bond_angstrom": 2.25, "share_of_its_oxygens_on_Si": 0.5, "share_of_its_oxygens_on_Hf": 0.56}, "Sm": {"effective_coordination_number": 5.36, "oxygen_bond_angstrom": 2.334, "share_of_its_oxygens_on_Si": 0.45, "share_of_its_oxygens_on_Hf": 0.55}}, "Si_O_Si_bridges": 41, "oxygens_on_one_Si": 14, "O_O_bonds": 0}, "structure_from_the_learned_potentials": {"cell_angstrom": [10.5, 10.5, 29.0], "elements": "Si O O O O O Si Si Si O O Si O O O O Si O Si O O Si Si O O O Si O O Si O O Si Si O Si O Si O O Si Si Si O O O O O Si O O O O O O O O O Si O O O Si O Si O Si O O O Si O Hf Hf Hf O O O O O O O O O O O O Hf Hf Hf O O Hf Hf Hf O Hf Hf O Hf Hf O O O O O Hf O O O Hf Hf O Hf O O O Hf O Hf O O O O O O O O Hf O O O O O O Hf Hf Hf O Hf O O O O O Dy O Dy O O O Dy O O Dy O O O O Sm Sm Sm O Sm", "tags": "11100010111010010101100000010100011110001100100101010010101101101001010122221122211221111112112221212121112211112111221221111222221221212221112211111111111111111111", "positions_angstrom": [[9.728, 6.491, 12.628], [9.114, 5.247, 9.636], [4.677, 0.069, 9.701], [1.648, 9.165, 5.444], [3.771, 7.743, 5.066], [7.476, 1.032, 5.707], [2.668, 0.23, 14.673], [8.667, 5.42, 8.12], [4.564, 4.983, 15.719], [1.318, 2.096, 11.72], [5.984, 3.73, 13.021], [5.131, 8.196, 5.853], [9.279, 1.154, 12.329], [7.151, 5.95, 8.0], [3.136, 3.356, 7.009], [8.451, 7.36, 11.988], [9.757, 3.975, 6.098], [9.104, 5.44, 13.667], [4.71, 3.02, 6.981], [2.853, 1.668, 14.039], [1.25, 4.254, 9.303], [0.182, 9.459, 6.06], [2.316, 7.725, 5.762], [6.136, 0.165, 7.729], [9.752, 8.157, 5.723], [8.655, 4.036, 7.286], [6.038, 0.501, 6.17], [10.398, 0.543, 10.038], [9.465, 2.635, 5.293], [10.424, 4.532, 10.279], [4.958, 1.707, 6.043], [1.26, 6.576, 5.343], [10.224, 6.617, 5.908], [4.765, 9.098, 10.403], [3.781, 4.776, 12.065], [5.214, 9.88, 13.164], [1.768, 7.994, 15.53], [5.891, 5.716, 7.011], [1.317, 1.88, 8.311], [0.708, 3.971, 6.815], [5.7, 1.171, 9.006], [5.135, 5.129, 12.823], [0.189, 0.71, 8.47], [9.818, 6.382, 7.479], [9.666, 9.082, 15.237], [0.458, 9.828, 7.636], [9.933, 0.17, 5.344], [6.8, 1.578, 10.085], [9.016, 1.282, 6.06], [0.994, 4.017, 14.556], [6.062, 6.858, 5.837], [9.682, 3.109, 10.757], [9.345, 1.273, 7.681], [4.539, 5.926, 7.903], [3.827, 7.934, 9.701], [2.402, 7.455, 7.372], [0.223, 7.576, 13.336], [9.585, 5.311, 5.17], [10.388, 1.653, 11.24], [4.101, 9.803, 14.45], [4.741, 8.423, 7.424], [6.065, 6.264, 12.103], [0.616, 8.562, 14.601], [5.104, 2.772, 8.526], [6.84, 7.674, 11.997], [5.697, 9.625, 5.347], [1.774, 3.389, 7.88], [0.173, 5.542, 11.567], [5.662, 4.224, 6.412], [4.761, 5.772, 14.299], [3.788, 7.325, 8.179], [6.286, 8.471, 10.663], [4.438, 4.414, 23.494], [7.938, 9.666, 23.512], [6.188, 1.749, 22.397], [7.938, 0.634, 22.12], [2.691, 7.213, 20.3], [7.721, 9.915, 18.089], [6.189, 8.372, 23.881], [4.439, 3.161, 21.909], [7.942, 8.415, 21.927], [4.738, 4.909, 18.894], [6.414, 8.707, 13.276], [6.186, 5.561, 23.927], [6.184, 0.315, 23.933], [5.928, 7.564, 16.407], [6.186, 9.926, 20.136], [2.763, 5.837, 18.671], [4.476, 8.633, 19.851], [4.308, 3.234, 19.835], [6.209, 7.303, 20.102], [4.438, 0.633, 22.112], [9.554, 5.963, 18.433], [1.06, 3.255, 19.712], [4.437, 9.668, 23.509], [0.937, 0.635, 22.113], [0.938, 4.415, 23.5], [8.104, 3.283, 19.784], [4.44, 8.413, 21.926], [7.944, 8.611, 19.783], [7.936, 4.413, 23.498], [2.634, 4.466, 20.212], [2.688, 0.318, 23.93], [7.809, 2.013, 18.271], [10.217, 2.102, 15.881], [4.233, 7.346, 18.33], [2.689, 7.004, 22.406], [9.684, 3.122, 23.873], [9.745, 1.992, 20.196], [7.566, 4.986, 18.909], [6.175, 0.752, 18.644], [0.913, 8.506, 19.76], [9.691, 8.374, 23.883], [6.136, 6.192, 18.022], [0.916, 6.903, 18.425], [9.665, 9.69, 19.916], [7.938, 5.889, 22.114], [9.687, 1.752, 22.401], [7.22, 0.394, 15.532], [9.689, 7.005, 22.408], [2.69, 5.562, 23.927], [2.714, 1.89, 20.218], [4.547, 9.887, 18.079], [9.57, 7.212, 20.242], [4.446, 1.933, 18.251], [2.689, 3.122, 23.865], [0.933, 3.162, 21.915], [9.689, 0.317, 23.934], [2.688, 1.751, 22.396], [7.937, 3.162, 21.912], [6.177, 2.25, 20.228], [9.688, 5.562, 23.927], [0.939, 5.886, 22.113], [1.166, 1.85, 18.214], [0.938, 8.412, 21.926], [9.551, 4.047, 15.042], [0.938, 9.668, 23.508], [6.188, 7.004, 22.406], [6.187, 3.12, 23.866], [2.713, 0.474, 18.46], [4.024, 3.476, 15.422], [2.734, 9.707, 20.028], [4.439, 5.887, 22.109], [2.688, 8.374, 23.88], [4.266, 9.414, 11.93], [7.614, 8.808, 16.165], [3.476, 5.851, 16.557], [6.027, 2.265, 14.894], [2.648, 0.492, 16.287], [9.894, 4.428, 19.682], [6.002, 4.813, 16.468], [2.353, 3.466, 12.934], [8.063, 7.37, 18.034], [8.093, 2.747, 14.284], [1.886, 2.838, 16.243], [1.632, 4.283, 17.933], [9.422, 5.106, 16.657], [5.878, 0.866, 13.094], [1.275, 10.041, 14.094], [3.805, 8.125, 16.281], [7.4, 2.408, 11.895], [9.22, 0.78, 14.536], [1.063, 9.755, 18.165], [9.75, 0.679, 18.32]]}, "structure_after_r2SCAN": {"cell_angstrom": [10.5, 10.5, 29.0], "elements": "Si O O O O O Si Si Si O O Si O O O O Si O Si O O Si Si O O O Si O O Si O O Si Si O Si O Si O O Si Si Si O O O O O Si O O O O O O O O O Si O O O Si O Si O Si O O O Si O Hf Hf Hf O O O O O O O O O O O O Hf Hf Hf O O Hf Hf Hf O Hf Hf O Hf Hf O O O O O Hf O O O Hf Hf O Hf O O O Hf O Hf O O O O O O O O Hf O O O O O O Hf Hf Hf O Hf O O O O O Dy O Dy O O O Dy O O Dy O O O O Sm Sm Sm O Sm", "tags": "11100010111010010101100000010100011110001100100101010010101101101001010122221122211221111112112221212121112211112111221221111222221221212221112211111111111111111111", "positions_angstrom": [[9.835, 6.193, 12.588], [9.164, 5.12, 9.61], [4.807, 0.006, 9.759], [1.648, 9.165, 5.444], [3.771, 7.743, 5.066], [7.476, 1.032, 5.707], [2.931, -0.301, 14.63], [8.667, 5.42, 8.12], [4.811, 4.393, 15.58], [1.648, 1.935, 11.512], [6.282, 3.572, 13.11], [5.131, 8.196, 5.853], [9.642, 1.073, 12.37], [7.151, 5.95, 8.0], [3.136, 3.356, 7.009], [8.585, 7.101, 11.961], [9.757, 3.975, 6.098], [9.283, 4.968, 13.488], [4.71, 3.02, 6.981], [2.978, 1.095, 13.917], [1.351, 4.269, 9.256], [0.182, 9.459, 6.06], [2.316, 7.725, 5.762], [6.136, 0.165, 7.729], [9.752, 8.157, 5.723], [8.655, 4.036, 7.286], [6.038, 0.501, 6.17], [10.45, 0.464, 10.022], [9.465, 2.635, 5.293], [10.53, 4.471, 10.224], [4.958, 1.707, 6.043], [1.26, 6.576, 5.343], [10.224, 6.617, 5.908], [4.909, 9.005, 10.396], [4.048, 4.478, 12.043], [5.462, 9.63, 13.184], [2.044, 7.316, 15.468], [5.891, 5.716, 7.011], [1.317, 1.88, 8.311], [0.708, 3.971, 6.815], [5.74, 1.167, 9.015], [5.362, 4.89, 12.822], [0.189, 0.71, 8.47], [9.818, 6.382, 7.479], [10.032, 8.636, 15.51], [0.458, 9.828, 7.636], [9.933, 0.17, 5.344], [6.882, 1.578, 10.042], [9.016, 1.282, 6.06], [1.302, 3.528, 14.419], [6.062, 6.858, 5.837], [9.912, 3.019, 10.756], [9.345, 1.273, 7.681], [4.539, 5.926, 7.903], [3.887, 7.909, 9.706], [2.402, 7.455, 7.372], [0.24, 7.235, 13.437], [9.585, 5.311, 5.17], [10.657, 1.57, 11.205], [4.382, 9.336, 14.436], [4.741, 8.423, 7.424], [6.195, 6.074, 12.079], [0.874, 8.046, 14.707], [5.104, 2.772, 8.526], [6.99, 7.459, 11.925], [5.697, 9.625, 5.347], [1.774, 3.389, 7.88], [0.317, 5.495, 11.454], [5.662, 4.224, 6.412], [4.944, 5.473, 14.337], [3.788, 7.325, 8.179], [6.417, 8.294, 10.617], [4.874, 3.624, 23.365], [8.374, 8.877, 23.384], [6.624, 0.96, 22.269], [8.374, -0.155, 21.991], [3.124, 6.463, 20.193], [8.136, 9.168, 18.019], [6.626, 7.582, 23.753], [4.875, 2.371, 21.78], [8.378, 7.626, 21.798], [5.157, 4.18, 18.79], [6.654, 8.46, 13.234], [6.622, 4.772, 23.798], [6.621, -0.474, 23.805], [6.381, 6.761, 16.349], [6.596, 9.178, 19.977], [3.161, 5.104, 18.595], [4.913, 7.914, 19.724], [4.754, 2.487, 19.706], [6.64, 6.528, 19.962], [4.874, -0.156, 21.983], [10.007, 5.239, 18.35], [1.453, 2.515, 19.607], [4.873, 8.878, 23.38], [1.374, -0.155, 21.984], [1.374, 3.626, 23.371], [8.53, 2.517, 19.658], [4.876, 7.624, 21.797], [8.384, 7.86, 19.677], [8.372, 3.624, 23.369], [3.065, 3.688, 20.082], [3.124, -0.472, 23.801], [8.221, 1.307, 18.114], [10.546, 1.598, 15.772], [4.646, 6.619, 18.219], [3.126, 6.214, 22.278], [10.12, 2.332, 23.744], [10.165, 1.227, 20.059], [7.989, 4.209, 18.745], [6.61, 0.025, 18.455], [1.382, 7.79, 19.643], [10.127, 7.585, 23.754], [6.567, 5.462, 17.96], [1.343, 6.217, 18.331], [10.128, 8.917, 19.75], [8.374, 5.1, 21.985], [10.123, 0.963, 22.273], [7.409, -0.147, 15.692], [10.125, 6.215, 22.279], [3.126, 4.773, 23.798], [3.171, 1.137, 20.081], [4.952, 9.181, 17.915], [9.992, 6.442, 20.139], [4.907, 1.263, 18.065], [3.125, 2.333, 23.736], [1.369, 2.372, 21.787], [10.125, -0.472, 23.805], [3.124, 0.961, 22.267], [8.373, 2.372, 21.784], [6.608, 1.471, 20.091], [10.124, 4.773, 23.799], [1.376, 5.097, 21.984], [1.606, 1.168, 18.092], [1.374, 7.623, 21.797], [9.878, 3.589, 14.869], [1.374, 8.879, 23.38], [6.625, 6.215, 22.277], [6.623, 2.33, 23.738], [3.161, -0.209, 18.348], [4.223, 2.965, 15.081], [3.191, 8.981, 19.923], [4.875, 5.097, 21.98], [3.124, 7.585, 23.751], [4.48, 9.27, 11.945], [7.934, 8.173, 16.133], [3.733, 5.121, 16.525], [6.361, 1.872, 15.104], [2.963, 0.007, 16.218], [10.285, 3.68, 19.589], [6.232, 4.016, 16.293], [2.792, 2.994, 12.925], [8.497, 6.648, 17.957], [8.323, 2.306, 14.364], [2.153, 2.27, 16.128], [1.877, 3.644, 17.865], [9.777, 4.586, 16.489], [6.131, 0.602, 13.204], [1.538, 9.468, 14.136], [4.185, 7.419, 16.109], [7.654, 2.3, 11.917], [9.443, 0.266, 14.477], [1.594, 9.016, 18.026], [10.195, -0.091, 18.064]]}, "notes_on_the_results": {"known_limit": "Where our DFT code holds a lanthanide's 4f shell in the core, it uses pslibrary's PAW files with an added f projector. That projector was set by agreement with VASP, so a repeat in VASP isn't wholly independent. "}, "run_times": ["melt and quench of 2 cells with the learned potential PET-MAD, 64 runs (164 atoms): 3,714 to 6,602 s each on 4 vCPUs (AMD EPYC).", "r²SCAN relaxation in our DFT code, 128 runs (164 atoms): 125 to 1,239 s each on 16 vCPUs (AMD EPYC, Intel Xeon).", "HSE06 single point in our DFT code, 4 runs (164 atoms): 522 to 854 s each on 16 vCPUs (AMD EPYC, Intel Xeon)."]}